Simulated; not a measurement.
{"formula": "AgOsCl2F6", "space_group": "Cmmm", "property": "electric field gradients and quadrupole couplings", "method": {"name": "r²SCAN+rVV10", "program": "dft", "known_error": "These runs use the DFT code's usual PAW data, as the ground state did."}, "notes": ["The gradients are for atoms at rest. Vzz is the tensor's principal value of largest size. A coupling is the size of eQVzz/h, for the isotope's tabulated quadrupole moment Q (Stone, IAEA, INDC(NDS)-0833, 2021). A site's number counts its element's sites in the structure's order.", "Spin–orbit coupling is left out, which can move the gradients at and beside Os. In our tests it moved some heavy elements' by next to nothing, and Bi's in Bi₂Se₃ by over half.", "We haven't compared a gradient at Os with measurement, so the known error doesn't cover it.", "The gradients are those of the magnetic state, whose order, uneven filling of the orbitals or slight distortion can give a site a gradient or an asymmetry that the structure's symmetry forbids. Where it makes a site's atoms differ, the largest is given. An NQR line leaves out the hyperfine field of that order, which would split it.", "The gradient at Os depends on how its open d shell is filled, which spin–orbit coupling, left out here, can change. In our tests on four salts of Fe with nearly degenerate d orbitals, the splittings were mostly 1.6 to 3 times too large.", "The remaining notes are on the crystal's structure and ground state.", "Without a U, the gap in r²SCAN+rVV10 of a compound with moments on an open d shell can be several times too narrow.", "With spin–orbit coupling a gap in r²SCAN+rVV10 is usually too narrow, so it needn't be nearer the real one than the gap without.", "The magnetic orders were compared without spin–orbit coupling, which is strong on Os, and can change which is lowest.", "r²SCAN+rVV10 can choose the wrong magnetic order, or give one to a crystal that really has none."], "caution": "Some of these results are doubtful; see the notes after them.", "values": {"sites": {"Ag": {"Vzz_1e21_V_per_m2": -4.13, "asymmetry": 0.96}, "Os": {"Vzz_1e21_V_per_m2": 7.35, "asymmetry": 0.93, "Vzz_axis": "along b (towards a neighbouring F)", "isotope": "189Os", "quadrupole_coupling_size_MHz": 153, "highest_NQR_line_MHz": 86.8}, "Cl": {"Vzz_1e21_V_per_m2": 56.5, "asymmetry": 0.08, "isotope": "35Cl", "quadrupole_coupling_size_MHz": 112, "highest_NQR_line_MHz": 55.9}, "F1": {"Vzz_1e21_V_per_m2": 16.2, "asymmetry": 0.0}, "F2": {"Vzz_1e21_V_per_m2": 12.8, "asymmetry": 0.18}}}, "structure": {"cell": {"a": 7.266, "b": 8.396, "c": 6.253}, "sites": [["Ag", "2a", 0, 0, 0], ["Os", "2b", 0.5, 0, 0], ["Cl", "4j", 0, 0.1191, 0.5], ["F", "4i", 0, 0.2743, 0], ["F", "8o", 0.3115, 0, 0.2069]], "relaxed_in": "r²SCAN+rVV10", "starting_structure": "a calculated one from the Alexandria database"}, "ground_state": {"method": "r²SCAN+rVV10", "program": "dft", "energy_above_hull_meV_per_atom": 47, "magnetic_order": "ferromagnetic", "kind_of_order_is_decided_in_this_method": false}, "notes_on_the_results": {"notes": ["By Löwdin's projections in the DFT code, Os's d orbitals hold 5.36 electrons, and dxy + dx²−y² − (dxz + dyz)/2 − dz² is +0.01, with z along the axis of Vzz. These counts move charge from anions to cations, so they compare only between sites with like neighbours, and to about 0.03 electron. A positive imbalance makes Vzz more positive, but uneven p orbitals, which aren't counted, often outweigh it.", "Where the asymmetry is near 1, Vzz's sign and axis say little.", "The remaining notes are on the crystal's structure and ground state.", "The crystal's relaxation began in space group Pmmn with 20 atoms in the primitive cell, and ended within 0.03 Å of the higher symmetry of space group Cmmm.", "The magnetic order is undecided, since the lowest states are too close to rank with confidence.", "The gap depends on the order: in r²SCAN+rVV10 and on the same k-points, another state, with opposed spins and no net moment, has a gap that is 0.06 eV wider."]}, "run_times": {"this_property": ["r²SCAN+rVV10 single point with electric field gradients (20 atoms, 128 k-points, spin-polarised): 97 s on 4 vCPUs (Intel Xeon).", "r²SCAN+rVV10 single point (20 atoms, 128 k-points, spin-polarised): 81 s on 16 vCPUs (Intel Xeon).", "Together these used 28 vCPU-minutes."]}}